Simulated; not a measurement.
{"property": "migration barrier, by several methods", "host": "In2O3", "host_structure": "bixbyite", "defect": "interstitial Ni", "charge": 2, "unpaired_electrons": 2, "definition": "The highest point of the lowest path that was found on which the guest can travel without end in at least one direction, counted from the defect's lowest form (a form is a relaxed local minimum), at a fixed charge and spin. As for diffusion in equilibrium, the path needn't pass through that form, though a guest that starts there has to get out of it first. The guest may take a host atom's site while that atom stays beside it (within 3.3 Å for the lowest form, unless the path has a lower one, and about 4.7 Å on the way, or 0.3 Å more in the larger cell). It leaves out the energy to form the defect, and any trapping at others. That path is r²SCAN's, for travel in all three dimensions. A rough first look in r²SCAN tried the charges +2, +1 and 0. This one was taken as the lowest of those over part of the gap. It needn't be the stable one at a given Fermi level.", "in_every_method": "The structures are r²SCAN's, in fixed supercells on the host's r²SCAN lattice, and the other methods' values are at those. A method shares the doubts of those that it builds on. There is no zero-point, thermal or spin–orbit term, and the two functionals have no added dispersion term. The number of unpaired electrons is held. A charged cell has a uniform background, and no correction, which would nearly cancel in a barrier.", "check_against_measurements": "The only measured barriers of interstitials in oxides were of H, Li and He in TiO₂, SnO₂ and In₂O₃. The methods agreed far better with each other than with those. The search can miss a lower form or path, which no later method would mend, and a measured barrier can include trapping or be along a harder direction.", "methods": [{"method": "r²SCAN", "program": "dft", "how": "Plane-wave PAW DFT, on the host's r²SCAN lattice, with the supercell fixed and all atoms free. Forms were relaxed from many starts and joined by climbing-image elastic bands, in r²SCAN at 420 eV, in 80 sites with one mean-value k-point. The search then went on from its low forms and hops in 320 sites with one mean-value k-point. In all it took 105 relaxations and 30 bands in r²SCAN. r²SCAN's barrier is from single points on the deciding structures, at 520 eV with 2×2×2 k-points. Those runs were made earlier, and aren't among the times below.", "known_error": "It missed 5 measured barriers in oxides by 0.42 eV on average (at worst 1.16 too low).", "barrier_eV": 1.24}, {"method": "HSE06", "program": "dft", "how": "r²SCAN's value, plus the change from r²SCAN to HSE06 in self-consistent single points, in 80 sites at 520 eV with one mean-value k-point.", "known_error": "It missed 5 measured barriers in oxides by 0.44 eV on average (at worst 1.17 too low).", "barrier_eV": 1.24}, {"method": "RPA+ on r²SCAN's orbitals", "program": "dft", "how": "r²SCAN's value, plus the change from r²SCAN to exact exchange with random-phase correlation and a local short-range correction, evaluated once on r²SCAN's orbitals. That is for the whole cell of 80 sites at 500 eV, without the cores' correlation, at the one k-point (½, ½, 0).", "known_error": "It missed 5 measured barriers in oxides by 0.47 eV on average (at worst 1.16 too low). Another k-point moved its change by up to 0.24 eV in a test with a small gap, and by 0.03 or less in four others.", "barrier_eV": 1.23, "each_run_with_its_scf": ["32.5 minutes on 32 vCPUs, with 27 GiB", "29.8 minutes on 32 vCPUs, with 27 GiB"]}, {"method": "RPA+ on HSE06's orbitals", "program": "dft", "how": "HSE06's value, plus the change from HSE06 to exact exchange with random-phase correlation and a local short-range correction, evaluated once on HSE06's orbitals. That is for the whole cell of 80 sites at 500 eV, without the cores' correlation, at the one k-point (½, ½, 0).", "known_error": "It missed 5 measured barriers in oxides by 0.47 eV on average (at worst 1.16 too low). Other k-points moved its change by up to 0.05 eV in five hops in Si and Ge.", "barrier_eV": 1.3, "each_run_with_its_scf": ["35.5 minutes on 32 vCPUs, with 39 GiB", "43.9 minutes on 32 vCPUs, with 39 GiB"]}, {"method": "CCSD(T) embedded in RPA+", "program": "dft", "how": "The value in RPA+ on HSE06's orbitals, plus the change when coupled cluster with singles, doubles and perturbative triples replaces it for 64 electrons on and around 1 Ni and 6 O, in the same cell and at the same k-point. It keeps about 8 to 11 virtual natural orbitals for each occupied one, with an MP2 correction for more. The rest of the crystal stays in RPA+.", "known_error": "It missed 5 measured barriers in oxides by 0.46 eV on average (at worst 1.13 too low). A larger region or more virtual orbitals moved it by up to 0.03 eV in five simple closed-shell hops.", "barrier_eV": 1.27, "each_run_with_its_scf_and_rpa": ["74.9 minutes on 60 vCPUs, with 86 GiB", "208.4 minutes on 60 vCPUs, with 88 GiB"]}], "warnings_in_those_runs": {"correlation_precision": "With these settings, the correlated method runs partly below double precision."}, "structures": {"about": "r²SCAN's places in the smaller cell, in Å, of the atoms near the change, at the minimum and then at the saddle, where like atoms are paired by nearness. The saddle needn't lie beside the minimum, so the arrows needn't show a single hop, and an atom's periodic image may be nearer to the guest than the place that is shown. A star marks CCSD(T)'s region.", "unit_cell_ang": [[10.157, 0.0, 0.0], [0.0, 10.157, 0.0], [0.0, 0.0, 10.157]], "supercell_ang": [[0.0, 10.157, 0.0], [10.157, 0.0, 0.0], [0.0, 0.0, -10.157]], "atoms": ["Ni* 0.00 0.00 0.00 → 0.57 -0.76 0.73", "O* 0.09 0.11 2.08 → 0.10 0.24 2.16", "O* 0.11 -2.08 -0.09 → 0.38 -2.28 -0.23", "O* 2.25 -0.24 -0.09 → 2.28 -0.32 -0.09", "O* -2.08 0.09 -0.11 → -2.24 0.02 -0.11", "O* -0.24 0.10 -2.25 → -0.27 0.09 -2.44", "O* 0.09 2.25 0.24 → 0.12 2.44 0.29", "In -1.49 -1.49 1.49 → -1.74 -1.44 1.47", "In 1.76 1.42 1.36 → 1.73 1.53 1.31", "In 1.42 -1.35 -1.76 → 1.36 -1.27 -1.87", "In -1.36 1.76 -1.42 → -1.23 1.60 -1.28", "O -0.25 -2.64 2.71 → -0.32 -2.55 2.59", "In 1.31 -1.23 3.43 → 1.32 -1.23 3.49", "O 2.49 -2.64 2.19 → 2.47 -2.64 2.22", "O 2.88 0.13 2.67 → 2.84 0.16 2.64", "In 0.97 -3.80 1.25 → 0.99 -3.85 1.26"]}, "run_times": ["r²SCAN single point, in the DFT code, 2 runs (81 atoms): 11 to 30 s each on 16 vCPUs (AMD EPYC).", "HSE06 single point, in the DFT code, 2 runs (81 atoms): 166 to 203 s each on 16 vCPUs (AMD EPYC).", "RPA+ single point on r²SCAN's orbitals, in the DFT code, 2 runs (81 atoms): 1,791 to 1,952 s each on 32 vCPUs (AMD EPYC).", "RPA+ single point on HSE06's orbitals, in the DFT code, 2 runs (81 atoms): 2,131 to 2,636 s each on 32 vCPUs (AMD EPYC).", "CCSD(T) within RPA+ single point on HSE06's orbitals, in the DFT code, 2 runs (81 atoms): 4,496 to 12,506 s each on 60 vCPUs (AMD EPYC, Intel Xeon)."]}